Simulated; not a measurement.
{"formula": "Mg2Rh4GaSi", "space_group": "P4/mmm", "property": "electric field gradients and quadrupole couplings", "method": {"name": "r²SCAN", "program": "dft", "known_error": "In our tests on 74 crystals, 83 quadrupole couplings of various elements lay typically 10% from the measured ones, and within 25% four times in five, though small ones can be far off."}, "notes": ["The gradients are for atoms at rest. Vzz is the tensor's principal value of largest size. A coupling is the size of eQVzz/h, for the isotope's tabulated quadrupole moment Q (Stone, IAEA, INDC(NDS)-0833, 2021). A site's number counts its element's sites in the structure's order."], "caution": "Some of these results are doubtful; see the notes after them.", "structure": {"cell": {"a": 4.236, "c": 6.018}, "sites": [["Mg", "1a", 0, 0, 0], ["Mg", "1d", 0.5, 0.5, 0.5], ["Rh", "4i", 0, 0.5, 0.2421], ["Ga", "1b", 0, 0, 0.5], ["Si", "1c", 0.5, 0.5, 0]], "relaxed_in": "r²SCAN", "starting_structure": "a guess, made by putting other elements into another crystal's structure, and relaxing or resizing it with learned potentials"}, "values": {"sites": {"Mg1": {"Vzz_1e21_V_per_m2": -0.24, "asymmetry": 0.0, "isotope": "25Mg", "quadrupole_coupling_size_MHz": 1.16, "highest_NQR_line_MHz": 0.349}, "Mg2": {"Vzz_1e21_V_per_m2": 0.26, "asymmetry": 0.0, "isotope": "25Mg", "quadrupole_coupling_size_MHz": 1.24, "highest_NQR_line_MHz": 0.373}, "Rh": {"Vzz_1e21_V_per_m2": -0.8, "asymmetry": 0.65}, "Ga": {"Vzz_1e21_V_per_m2": 0.03}, "Si": {"Vzz_1e21_V_per_m2": 0.0}}}, "ground_state": {"method": "r²SCAN", "program": "dft", "energy_above_hull_meV_per_atom": 0, "magnetic_order": "none"}, "notes_on_the_results": {"notes": ["At Ga, a coarser mesh of k-points changes the gradient by 21%.", "By Löwdin's projections, Ga's p orbital along the axis of Vzz holds 0.86 electrons, and the two across it 0.87 each on average. These counts move charge from anions to cations, so they compare only between sites with like neighbours, and to about 0.03 electron. In our tests an imbalance of under 0.2 electron followed the gradient poorly.", "At Si, Vzz is under 0.005 in size, and is counted as zero.", "At Mg1, Mg2 and Rh, a coarser mesh of k-points may change the gradient by up to a quarter, or by 0.04 × 10²¹ V/m² where it is small.", "At Ga the asymmetry comes out as 0.00, with Vzz along c, and 69Ga's coupling and highest NQR line as 0.118 and 0.059 MHz. Only Vzz is given as a value, and it shows only that the gradient is near zero, since in a metal so small a one may be mostly the k-mesh's noise."]}, "run_times": {"this_property": ["r²SCAN single point with electric field gradients (8 atoms, 3,528 k-points): 16 s on 16 vCPUs (AMD EPYC).", "r²SCAN single point with electric field gradients (8 atoms, 1,694 k-points): 23 s on 4 vCPUs (AMD EPYC).", "r²SCAN single point (8 atoms, 810 k-points): 15 s on 4 vCPUs (AMD EPYC).", "Together these used 6.8 vCPU-minutes."]}}